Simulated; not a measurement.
{"formula": "SrY2Se3", "space_group": "P-3m1", "property": "relaxed structure and formation energy", "method": {"name": "r²SCAN+rVV10", "program": "dft"}, "notes": ["A learned potential took the relaxation's first steps, and DFT finished it. No distortion of lower symmetry was looked for, except any that an order of spins or orbitals brings, so the crystal may be unstable against one.", "The hull is built from a list of measured and predicted phases of these elements, in the same method. Most of those were relaxed by a learned potential and then loosely by DFT, which in a few left the potential's cell as it was.", "In our tests the cohesive energies of 22 transition metals missed by 0.4 eV per atom on average, and a compound carries its elements' errors in proportion.", "The states at the Fermi level are averaged over about 0.1 eV.", "A label such as Se1 counts that element's sites, in the structure's order.", "The formation energy is relative to fcc Sr (ferromagnetic in r²SCAN+rVV10, unlike the real metal; the moments lower that metal by about 8 meV per Sr atom), hcp Y (ferromagnetic in r²SCAN+rVV10, unlike the real metal; the moments lower that metal by about 40 meV per Y atom) and trigonal Se.", "Our list of phases has no other structure of this formula, so none was compared."], "structure": {"cell": {"a": 4.157, "c": 10.225}, "sites": [["Sr", "1a", 0, 0, 0], ["Y", "2d", "1/3", "2/3", 0.3497], ["Se", "1b", 0, 0, 0.5], ["Se", "2d", "1/3", "2/3", 0.8159]], "relaxed_in": "r²SCAN+rVV10", "before_relaxation": {"source": "a calculated one from the Open Quantum Materials Database", "space_group": "P-3m1", "cell": {"a": 4.188, "c": 10.279}, "sites": [["Sr", "1a", 0, 0, 0], ["Y", "2d", "1/3", "2/3", 0.3505], ["Se", "1b", 0, 0, 0.5], ["Se", "2d", "1/3", "2/3", 0.8157]]}}, "values": {"formation_energy_eV_per_atom": -2.149, "energy_above_hull_meV_per_atom": 8, "cohesive_energy_eV_per_atom": 5.27, "band_gap_eV": 0.0, "states_at_fermi_level_per_eV_per_atom": 0.34, "unenhanced_sommerfeld_coefficient_mJ_per_K2_per_mol_of_atoms": 0.81, "density_g_per_cm3": 5.45, "volume_Å3_per_atom": 25.51, "magnetic_order": "none", "dimensions_of_bonding": 3, "is_polar": false, "nearest_neighbours_Å": {"Y–Se": 2.85, "Sr–Se": 3.05}, "neighbours": {"Sr": "6 Se at 3.05 Å [SrSe₆ octahedron, angles 86 to 94°]", "Y": "6 Se (3 at 2.85 and 3 at 2.94 Å) [YSe₆ octahedron]", "Se1": "6 Y at 2.85 Å", "Se2": "3 Y at 2.94 Å and 3 Sr at 3.05 Å"}, "shortest_distances_of_other_pairs_Å": {"Y–Y": 3.9}, "lowest_mixture_of_other_formulas": [{"formula": "YSe", "space_group": "Fm-3m", "share_of_atoms": 0.667, "formation_energy_eV_per_atom": -2.041, "structure_is_from": "the Materials Project"}, {"formula": "SrSe", "space_group": "Fm-3m", "share_of_atoms": 0.333, "formation_energy_eV_per_atom": -2.388, "structure_is_from": "the Materials Project"}], "energy_above_that_mixture_meV_per_atom": 8}, "notes_on_the_results": {"notes": ["Through its 6 Se, Sr shares edges with 6 Sr and 6 Y, and corners with 6 Y. Through its 6 Se, Y shares edges with 3 Sr and 9 Y, and corners with 3 Sr and 3 Y (Y–Se–Y 180°).", "The relaxed crystal is itself among the listed phases, one from OQMD.", "No lower state came from starting with parallel spins."], "on_the_method": {"known_error": "On compounds with a large volume per atom in our tests, it missed measured formation enthalpies by 0.06 eV per atom and volumes by 1.7% on average. Its competing phases and elements may have used any of our builds. Put on one zero, their energies agreed within 0.13 meV per atom in nine of ten, but about one magnetic run in fifty ended in another state."}}, "run_times": {"relaxation_and_ground_state": ["The learned potential PET-MAD, first guess at the structure, which DFT may not use (6 atoms): 11 s on 4 vCPUs (Intel Xeon).", "r²SCAN+rVV10 single point, 5 runs (6 atoms): from 7 s (243 k-points, light settings) to 10 s (576 k-points) on 4 vCPUs (AMD EPYC), summing to 42 s.", "r²SCAN+rVV10 relaxation (6 atoms, 243 k-points, 4 steps): 7 s on 16 vCPUs (AMD EPYC).", "r²SCAN+rVV10 single point with band energies (6 atoms, 400 k-points, bands at 192 k-points): 6 s on 16 vCPUs (AMD EPYC).", "Together these used 7.0 vCPU-minutes."]}}